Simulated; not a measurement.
{"formula": "KPrTe4", "space_group": "P4/nbm", "property": "band gap", "method": {"name": "HSE06, without phonons or spin–orbit coupling, but for the values that name the coupling", "program": "our DFT code", "known_error": "In our tests on six semiconductors with 4f electrons in the core, HSE06's gap was narrower than the measured one, mostly an edge of absorption, by 0.35 eV on average and by up to 0.6."}, "notes": ["HSE06's band edges were sought on its k-mesh, at points where the ground state's bands lie at or near their edges, and where its own levels pointed to a narrower gap. So a place that symmetry doesn't fix is usually taken from those bands, and is only rough.", "Real 4f levels can lie within the gap, and absorb light below it.", "Coordinates of k are in the reciprocal axes of the conventional cell.", "The remaining notes are on the crystal's structure and ground state.", "Pr is calculated as trivalent, with its 4f electrons held in the core, so their moment and levels are left out. Its PAW file is pslibrary's, regenerated with an added f projector that was set by agreement with VASP.", "The ground state's values with spin–orbit coupling are our DFT code's without it, plus the changes that VASP finds in r²SCAN, since our DFT code can't add it with our PAW files that hold 4f electrons in the core."], "structure": {"origin_choice": 2, "cell": {"a": 6.946, "c": 8.707}, "sites": [["K", "2a", 0.25, 0.25, 0], ["Pr", "2b", 0.25, 0.25, 0.5], ["Te", "8m", 0.1078, 0.8922, 0.2789]], "relaxed_in": "r²SCAN+rVV10", "starting_structure": "a measured one from the Crystallography Open Database"}, "values": {"band_gap_eV": 0.79, "gap_type": "indirect", "valence_top_at": "Γ", "conduction_bottom_at": "near k = (0.29, 0.29, 0)", "least_direct_gap_eV": 1.57, "least_direct_gap_at": "Γ", "band_gap_with_spin_orbit_eV": 0.74, "least_direct_gap_with_spin_orbit_eV": 1.5}, "ground_state": {"method": "r²SCAN+rVV10", "program": "our DFT code", "energy_above_hull_meV_per_atom": 0, "band_gap_eV": 0.45, "band_gap_with_spin_orbit_eV": 0.4, "magnetic_order_without_4f_moments": "none"}, "notes_on_the_results": {"notes": ["The gap with spin–orbit coupling is HSE06's, less the 0.05 eV that the coupling takes from the gap in VASP's r²SCAN on this structure. That is only an estimate. The least direct gap with it is estimated in the same way. The coupling can't be added in our DFT code, since our PAW files with 4f electrons in the core are only scalar-relativistic."]}, "run_times": {"this_property": ["Our DFT code, HSE06 single point with band energies (12 atoms, 32 k-points, bands at 1 k-point): 98 s on 16 vCPUs (AMD EPYC)."]}}